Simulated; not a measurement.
{"formula": "FeAu2CrS4", "space_group": "P-3m1", "property": "orbital make-up of the electronic states", "method": {"name": "r²SCAN, with Löwdin's projections of the states", "program": "our DFT code", "known_error": "In our tests on 61 crystals, our DFT code and VASP agreed within 0.05 eV on a centre and 1 point on a share nine times in ten, but another choice of orbitals often changes a share by 10 to 60% of itself, and typically moves a centre by 0.1 eV, or by 0.3 for an early metal's d and 0.7 for a metal's p."}, "notes": ["Our DFT code projects the states on free atoms' orbitals, made orthogonal by Löwdin's method, and our own script averages over energy, so counts and shares are approximate.", "A shell's centre is the mean energy of the middle 80% of its filled states, over all its element's atoms, and its marks are the means around their 10% and 90% points. Its count includes its share of the bonds, so a formally empty shell has one too.", "Energies are from the valence-band top, and states are counted down to −12 eV, or −17 for Cr 3d and S 3p. A shell may have gaps between its marks, so its centre is a mean and needn't be a level. Weight in a distant band can pull a mark far out, and the centre too.", "The shares of the highest filled and the lowest empty state are means over any states that are degenerate with them. Those within 0.3 eV can differ, since a flatter band nearby can outweigh that state.", "The rest of the states lies in shells that aren't named, such as most elements' outer s, or in no orbital, as between the atoms. Most metals' empty p shells aren't projected on, so their neighbours' counts and shares take in part of that weight.", "These states are calculated without spin–orbit coupling, which would split Au 5d.", "The remaining notes are on the crystal's structure and ground state.", "r²SCAN's large moments can open a gap in a chalcogenide or pnictide of Fe, Co or Ni that is really a metal, as FeSe is, though a real gap may also be over twice as wide.", "r²SCAN can choose the wrong magnetic order, or give one to a crystal that really has none."], "caution": "The crystal's structure or ground state is in some doubt; see the notes after the results.", "structure": {"cell": {"a": 3.422, "c": 14.234}, "sites": [["Fe", "1a", 0, 0, 0], ["Au", "2d", "1/3", "2/3", 0.245], ["Cr", "1b", 0, 0, 0.5], ["S", "2d", "1/3", "2/3", 0.0835], ["S", "2d", "1/3", "2/3", 0.4075]], "relaxed_in": "r²SCAN", "starting_structure": "a calculated one from the Open Quantum Materials Database"}, "values": {"filled_shells": {"Fe 3d": {"electrons_per_atom": 6.6, "centre_eV": -2.06, "lower_mark_eV": -4.7, "upper_mark_eV": -0.5}, "Au 5d": {"electrons_per_atom": 9.6, "centre_eV": -3.47, "lower_mark_eV": -5.3, "upper_mark_eV": -2.0}, "Cr 3d": {"electrons_per_atom": 4.7, "centre_eV": -2.56, "lower_mark_eV": -6.2, "upper_mark_eV": -1.0}, "S 3p": {"electrons_per_atom": 4.6, "centre_eV": -3.94, "lower_mark_eV": -6.5, "upper_mark_eV": -1.3}}, "shares_within_0.3_eV_of_the_valence_band_top_percent": {"Fe 3d": 44, "S 3p": 42, "Au 5d": 6, "Cr 3d": 4, "the rest": 4}, "shares_within_0.3_eV_of_the_conduction_band_bottom_percent": {"Fe 3d": 70, "S 3p": 14, "Cr 3d": 2, "Au 5d": 2, "the rest": 12}, "shares_of_the_highest_filled_state_percent": {"S 3p": 86, "Au 5d": 12, "the rest": 2}, "shares_of_the_lowest_empty_state_percent": {"Fe 3d": 84, "S 3p": 3, "Au 5d": 2, "Cr 3d": 1, "the rest": 11}}, "ground_state": {"method": "r²SCAN", "program": "our DFT code", "energy_above_hull_meV_per_atom": 35, "magnetic_order": "antiferromagnetic"}, "notes_on_the_results": {"notes": ["The remaining notes are on the crystal's structure and ground state.", "In its magnetic order, a distortion strains the crystal by up to 0.3% and shifts atoms by up to 0.02 Å, which is averaged out in the structure that is given."]}, "run_times": {"this_property": ["Our DFT code, r²SCAN single point with density of states (16 atoms, 135 k-points, 640-point k-mesh for the density of states, spin-polarised): 2.3 min on 16 vCPUs (Intel Xeon)."]}}